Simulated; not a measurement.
{"formula": "Rb5SbO4Cl2", "space_group": "Amm2", "property": "electric field gradients and quadrupole couplings", "method": {"name": "r²SCAN+rVV10", "program": "dft", "known_error": "In our tests on 74 crystals, 83 quadrupole couplings of various elements lay typically 10% from the measured ones, and within 25% four times in five, though small ones can be far off."}, "notes": ["The gradients are for atoms at rest. Vzz is the tensor's principal value of largest size. A coupling is the size of eQVzz/h, for the isotope's tabulated quadrupole moment Q (Stone, IAEA, INDC(NDS)-0833, 2021). A site's number counts its element's sites in the structure's order.", "Spin–orbit coupling is left out, which can move the gradients at and beside Sb. In our tests it moved some heavy elements' by next to nothing, and Bi's in Bi₂Se₃ by over half.", "The remaining notes are on the crystal's structure and ground state.", "The gap in r²SCAN+rVV10 is typically 20 to 30% too narrow, by our tests."], "values": {"sites": {"Rb1": {"Vzz_1e21_V_per_m2": 5.06, "asymmetry": 0.3, "isotope": "87Rb", "quadrupole_coupling_size_MHz": 16.3, "highest_NQR_line_MHz": 8.3}, "Rb2": {"Vzz_1e21_V_per_m2": 4.02, "asymmetry": 0.65, "isotope": "87Rb", "quadrupole_coupling_size_MHz": 13.0, "highest_NQR_line_MHz": 6.94}, "Sb": {"Vzz_1e21_V_per_m2": -2.44, "asymmetry": 0.37, "isotope": "121Sb", "quadrupole_coupling_size_MHz": 32.0, "highest_NQR_line_MHz": 9.36}, "O1": {"Vzz_1e21_V_per_m2": 11.2, "asymmetry": 0.13, "isotope": "17O", "quadrupole_coupling_size_MHz": 6.94, "highest_NQR_line_MHz": 2.07}, "O2": {"Vzz_1e21_V_per_m2": 11.4, "asymmetry": 0.02, "isotope": "17O", "quadrupole_coupling_size_MHz": 7.06, "highest_NQR_line_MHz": 2.12}, "Cl": {"Vzz_1e21_V_per_m2": -2.64, "asymmetry": 0.32, "Vzz_axis": "at 33° to its shortest bond (to Rb)", "isotope": "35Cl", "quadrupole_coupling_size_MHz": 5.21, "highest_NQR_line_MHz": 2.65}}}, "structure": {"cell": {"a": 8.717, "b": 10.41, "c": 6.778}, "sites": [["Rb", "2a", 0, 0, 0], ["Rb", "8f", 0.2922, 0.1786, 0.3806], ["Sb", "2b", 0.5, 0, 0.887], ["O", "4c", 0.326, 0, 0.0539], ["O", "4e", 0.5, 0.1453, 0.7187], ["Cl", "4d", 0, 0.1955, 0.6488]], "relaxed_in": "r²SCAN+rVV10", "starting_structure": "a calculated one from the Alexandria database"}, "ground_state": {"method": "r²SCAN+rVV10", "program": "dft", "energy_above_hull_meV_per_atom": 48, "magnetic_order": "none"}, "notes_on_the_results": {"notes": ["By Löwdin's projections, Cl's p orbital along the axis of Vzz holds 1.95 electrons, and the two across it 1.93 each on average. These counts move charge from anions to cations, so they compare only between sites with like neighbours, and to about 0.03 electron. In our tests an imbalance of under 0.2 electron followed the gradient poorly."]}, "run_times": {"this_property": ["r²SCAN+rVV10 single point with electric field gradients (12 atoms, 144 k-points): 65 s on 4 vCPUs (Intel Xeon).", "r²SCAN+rVV10 single point (12 atoms, 144 k-points): 78 s on 4 vCPUs (Intel Xeon).", "Together these used 9.5 vCPU-minutes."]}}